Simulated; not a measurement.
{"formula": "CsPu3F9", "space_group": "P-6m2", "property": "electric field gradients and quadrupole couplings", "method": {"name": "r²SCAN+U (U = 1 eV on Pu)", "program": "dft", "known_error": "In our tests on 74 crystals, none a known magnet or with a U, 83 quadrupole couplings lay typically 10% from the measured ones, but small ones can be far off, and in four salts with nearly degenerate d orbitals Fe's Mössbauer splittings were mostly 1.6 to 3 times too large."}, "notes": ["The gradients are for atoms at rest. Vzz is the tensor's principal value of largest size. A coupling is the size of eQVzz/h, for the isotope's tabulated quadrupole moment Q (Stone, IAEA, INDC(NDS)-0833, 2021). A site's number counts its element's sites in the structure's order.", "Spin–orbit coupling is left out, which can move the gradients at and beside Pu. In our tests it moved some heavy elements' by next to nothing, and Bi's in Bi₂Se₃ by over half.", "The gradients are those of the magnetic state, whose order, uneven filling of the orbitals or slight distortion can give a site a gradient or an asymmetry that the structure's symmetry forbids. Where it makes a site's atoms differ, the largest is given. An NQR line leaves out the hyperfine field of that order, which would split it.", "The remaining notes are on the crystal's structure and ground state.", "r²SCAN+U can choose the wrong magnetic order, or give one to a crystal that really has none."], "caution": "The crystal's structure or ground state is in some doubt; see the notes after the results.", "values": {"sites": {"Cs": {"Vzz_1e21_V_per_m2": -2.35, "asymmetry": 0.01, "Vzz_axis": "along c", "isotope": "133Cs", "quadrupole_coupling_size_MHz": 0.195, "highest_NQR_line_MHz": 0.042}, "Pu": {"Vzz_1e21_V_per_m2": null}, "F1": {"Vzz_1e21_V_per_m2": 3.95, "asymmetry": 0.05}, "F2": {"Vzz_1e21_V_per_m2": 0.8, "asymmetry": 0.28}, "F3": {"Vzz_1e21_V_per_m2": 2.98, "asymmetry": 0.26}}}, "structure": {"cell": {"a": 8.475, "c": 4.573}, "sites": [["Cs", "1a", 0, 0, 0], ["Pu", "3k", 0.4884, 0.5116, 0.5], ["F", "3j", 0.4941, 0.5059, 0], ["F", "3k", 0.168, 0.832, 0.5], ["F", "3k", 0.7909, 0.2091, 0.5]], "relaxed_in": "r²SCAN+U (U = 1 eV on Pu)", "starting_structure": "a calculated one from the Alexandria database"}, "ground_state": {"method": "r²SCAN+U", "program": "dft", "energy_above_hull_meV_per_atom": 125, "magnetic_order": "antiferromagnetic"}, "notes_on_the_results": {"notes": ["In 10²¹ V/m², Vzz comes out as +24.9 (asymmetry 0.69) at Pu. That isn't given as a value, since the f shell may be partly filled, and this calculation can't be relied on for which of its orbitals are filled.", "The remaining notes are on the crystal's structure and ground state.", "The crystal's relaxation began in space group P6/mmm with 13 atoms in the primitive cell, and didn't keep that symmetry.", "The lowest calculated mixture of competing phases rests on the fitted energy of Pu, with which that metal's compounds can be off by 1 eV for each of its atoms. Alloys and other metal-rich compounds of Pu are left out in r²SCAN+U, and one of them might lower the mixture.", "The ground state's moments on plutonium are the spins alone, without the orbital moments that spin–orbit coupling brings. The real moments on plutonium, and their order, may be quite different, or they may vanish.", "Against the structure on which the magnetic orders were first compared, the lowest one's relaxation strains the crystal by up to 2.9% and shifts atoms by up to 0.38 Å.", "The electrons with a U may settle in several states, and this is the lowest that a search found in this cell."]}, "run_times": {"this_property": ["r²SCAN+U single point with electric field gradients (26 atoms, 216 k-points, spin-polarised): 2.7 min on 16 vCPUs (Intel Xeon)."]}}